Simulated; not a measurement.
{"formula": "FeGe", "space_group": "P6/mmm", "property": "a structure, formation energy and energy above competing phases from up to four learned potentials", "method": {"name": "a look by learned potentials, starting from the crystal as relaxed in r²SCAN", "program": "UPET 0.3.1; MACE 0.3.16; ASE 3.30", "run_in": "the learned potential PET-OMATPES", "as_run": ["Learned potentials relaxed the crystal again, with its symmetry kept, so the structure and all values here come from their relaxations and not from DFT's. They give no moments and no gap. This is PET-OMATPES's structure."], "in_general": "Up to four learned potentials, and not DFT, relax the crystal, its elements and its likeliest competing phases: PET-MAD 1.6 and PET-OMATPES, which learned r²SCAN, and PET-OMat and MACE-MPA-0, which learned PBE. The first that suits it gives the values. None has dispersion or tells magnetic orders apart. For nine in ten dense, nonmagnetic crystals, volume was within 1% of r²SCAN's, and energy above competing phases within 25 meV per atom. ASE relaxes each structure, and our own scripts compare their energies. A gas is taken as a solid, with a fixed correction to r²SCAN's gas in the potentials that learned that functional.", "caveats": ["In our tests against r²SCAN, PET-OMATPES's formation energies were typically 0.1 eV too high for each Fe (with a scatter of 0.15)."]}, "notes": ["potential | learned from | space group | volume (Å³ per atom) | formation energy (eV per atom) | height above the lowest mixture (meV per atom) | height above the formula's lowest other listed structure (meV per atom)", "In our tests against r²SCAN, PET-OMATPES's formation energies were typically 0.1 eV too high for each Fe (with a scatter of 0.15).", "Fixed settings of the potentials' relaxations of a crystal and its competing phases, unless a run says otherwise: BFGS moves the atoms and the cell together, in steps of up to 0.15 Å, until the forces are under 0.003 eV/Å or ten energies in a row lie within 0.04 meV per atom. It stops after 300 steps, or fewer in a cell of over 20 atoms, and has then settled only if its energy moved by under 2 meV per atom in the last fifth of those steps."], "structure": {"cell": {"a": 4.986, "c": 4.087}, "sites": [["Fe", "3f", 0.5, 0, 0], ["Ge", "1a", 0, 0, 0], ["Ge", "2d", "1/3", "2/3", 0.5]], "relaxed_in": "r²SCAN", "starting_structure": "a calculated one from the Materials Project"}, "values": {"volume_in_a_learned_potential_at_its_own_relaxed_structure_in_Å³_per_atom": 14.78, "formation_energy_in_a_learned_potential_at_its_own_relaxed_structures_in_eV_per_atom": -0.001, "energy_above_competing_phases_in_a_learned_potential_at_its_own_relaxed_structures_in_meV_per_atom": 49}, "notes_on_the_results": {"notes": ["Learned potentials relaxed the crystal again, with its symmetry kept, so the structure and all values here come from their relaxations and not from DFT's. They give no moments and no gap. This is PET-OMATPES's structure.", "Relaxed FeGe: space group P6/mmm, 6 atoms in the primitive cell, 14.78 Å³ per atom, 7.22 g/cm³", "{\"group\": \"P6/mmm\", \"cell\": {\"a\": 4.991, \"c\": 4.111}, \"sites\": [[\"Fe\", \"3f\", 0.5, 0, 0], [\"Ge\", \"1a\", 0, 0, 0], [\"Ge\", \"2d\", \"1/3\", \"2/3\", 0.5]]}", "Neighbours: Fe has 4 Fe at 2.50 Å and 6 Ge (2 at 2.50 and 4 at 2.51 Å). Ge1 has 6 Fe at 2.50 Å. Ge2 has 6 Fe at 2.51 Å and 3 Ge at 2.88 Å.", "PET-OMATPES | r²SCAN | P6/mmm | 14.78 | −0.001 | 49 | −25", "PET-OMat | PBE | P6/mmm | 14.41 | −0.136 | −33 | −36", "MACE-MPA-0 | PBE | P6/mmm | 14.19 | −0.129 | −46 | −28", "Each potential's energies are on its own scale. It relaxed the elements too, and the listed phases that were likeliest to compete: 7 compounds of other formulas and 2 other structures of this formula. In PET-OMATPES the energy above these competing phases is 49 meV per atom, which is the height above the mixture.", "PET-MAD is left out, since it learned from calculations without spin. Given the above, the following numbers count as no result, and can be far off. PET-MAD gave a volume of 13.65 Å³ per atom, a formation energy of −0.228 eV per atom, a height of −35 meV per atom above the lowest mixture and a height of 42 meV per atom above the formula's lowest other listed structure.", "In PET-OMATPES, the lowest mixture is 67% Fe₃Ge (from the Materials Project, space group Pm-3m) and 33% elemental Ge (space group Fd-3m), by atoms. In PET-OMat and MACE-MPA-0, it is 83% Fe₃Ge₂ (structure by analogy, space group R-3m) and 17% elemental Ge (space group Fd-3m), by atoms. In PET-MAD, it is 62% Fe₄Ge (structure by analogy, space group C2/c, relaxed from P-1) and 38% elemental Ge (space group Fd-3m), by atoms. In PET-OMATPES, PET-OMat and MACE-MPA-0, the formula's lowest other listed structure is FeGe (from the Materials Project, space group C2/m). In PET-MAD, it is FeGe (structure by analogy, space group Pnma).", "Relaxing the crystal took 7 steps in PET-OMATPES (from PET-OMat's result), 7 steps in PET-OMat and 7 steps in MACE-MPA-0."]}, "run_times": {"this_calculation": ["The learned potentials MACE-MPA-0, PET-MAD, PET-OMat and PET-OMATPES, relaxation in each, 14 runs: from 19 s (6 atoms) to 49 s (16 atoms) on 4 vCPUs (AMD EPYC), summing to 7.7 min."]}}